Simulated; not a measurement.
{"formula": "Sr2AlNbO6", "space_group": "Fm-3m", "property": "point defect", "of": {"defect": "Li on Sr's site"}, "method": {"name": "r²SCAN supercell at one k-point, searched from several starting structures in PBEsol, corrected for its size, and set against HSE06's band edges", "program": "VASP 6.6.1, with our DFT code for the band edges and the permittivity, and pydefect 0.10.1 for the correction", "known_error": "Twenty-four acceptors' levels were 0.26 eV from measured ones on average, and mostly too deep, and localised holes were up to 0.8 eV too deep; formation energies were 0.5 eV off for Schottky and Frenkel pairs, nearly all in halides, and a like calculation of neutral oxygen vacancies was 0.8 eV off."}, "notes": ["Charges from +1 to −1 were calculated, in a supercell of 60 atoms whose images lie 9.5 Å apart. There, at one mean-value k-point, away from Γ, VASP relaxed ten defect structures with PBEsol, and then, with r²SCAN, the best at each charge that the defect held. A relaxation stops, often at its first step in the second functional, once it is predicted to gain under 4 meV more in the first or 8 meV in the second, and that gain is counted. One that runs out of steps may have up to 50 meV left. The size correction (after Kumagai and Oba) uses a static permittivity of 26.", "The remaining notes are on the crystal's structure and ground state.", "In a wide-gap oxide of Ti, V, Nb, Ta, Mo or W, the gap in r²SCAN is typically 0 to 15% below the measured edge of absorption, by our tests."], "caution": "Some of these results are doubtful; see the notes after them.", "values": {"host_band_gap_eV": 4.51, "stable_charges": [1, 0, -1], "transition_levels": [{"charges": "+1/0", "above_valence_band_eV": null, "below_conduction_band_eV": null}, {"charges": "0/-1", "above_valence_band_eV": 0.43, "below_conduction_band_eV": 4.08, "kind": "hole localised at the defect"}], "formation_energy_with_fermi_level_at_valence_band_top_eV": {"+1": 2.37, "0": 2.52, "-1": 2.96}, "formation_energy_with_fermi_level_in_mid_gap_eV": 0.7, "growth_for_these_energies": {"favours_the_defect": "most", "chemical_potentials_from_elements_at_0_K_eV": {"Li": -2.89, "Sr": -5.82}, "in_equilibrium_with": ["O₂ gas at 1000 K and 1 bar", "solid LiAlO₂ from the Materials Project", "solid Sr₂Nb₂O₇ from the Materials Project"]}, "unpaired_electrons": {"+1": 0, "0": 1, "-1": 0}, "capture_of_a_carrier": {"charge_before": 0, "captures": "electron", "zero_phonon_line_eV": 4.08, "relaxation_energy_eV": 1.08, "mean_phonon_energy_meV": 63, "huang_rhys_factor": null, "classical_barrier_to_nonradiative_capture_eV": 2.1, "emission_peak_if_radiative_eV": 3.01, "emission_width_at_300_K_eV": 0.67}}, "structure": {"cell": {"a": 7.788}, "sites": [["Sr", "8c", 0.25, 0.25, 0.25], ["Al", "4a", 0, 0, 0], ["Nb", "4b", 0.5, 0.5, 0.5], ["O", "24e", 0.2455, 0, 0]], "relaxed_in": "r²SCAN", "starting_structure": "a calculated one from the Materials Cloud three-dimensional crystals database, as copied in the data set Massive Atomic Diversity"}, "ground_state": {"method": "r²SCAN", "program": "our DFT code", "energy_above_hull_meV_per_atom": 0, "magnetic_order": "none"}, "notes_on_the_results": {"notes": ["Aligned by the mean electrostatic potential, HSE06's valence-band top lies 0.76 eV below r²SCAN's, and its conduction-band bottom 0.31 eV above r²SCAN's, whose gap is 3.44 eV with the supercell's settings. Unless it is said below, a deep level stays put while those edges move, so its depth changes by that edge's shift.", "The level (+1/0) isn't settled, since if the localised hole comes out too deep, it comes out too near the valence band. The crossing (+1/−1) doesn't depend on that, and lies 0.29 eV above the valence-band top. At the level (0/−1) the hole is localised on a single O (one with 1 Al, 1 Nb and 3 Sr neighbours). Its energy is taken from the orbital that it empties, in the distorted cell with that orbital filled, since r²SCAN would spread it out, and moves with the valence-band top from r²SCAN to HSE06.", "At a charge of −1, it has 7 O at 2.19 to 2.95 Å, where Sr had 12 O at 2.75 Å (of which 5 O are now 2.97 to 3.48 Å away), and lies 0.9 Å off the site. At a charge of +1, it has 7 O at 2.10 to 2.95 Å, where Sr had 12 O at 2.75 Å (of which 5 O are now 2.96 to 3.43 Å away), and lies 0.7 Å off the site, and one O atom has moved 1.1 Å towards the defect's site, and two O have formed a bond of 1.54 Å. At a charge of 0 the defect has the localised hole. 64% of its orbital is on one O, with 6% on another O nearby. The first O's bond to Al, of 1.89 Å, hardly changes, its bond to Nb, of 1.96 Å, lengthens by 0.18 Å, and its 3 bonds to Sr, of 2.69 to 2.74 Å, change by between −0.03 and +0.23 Å. The O moves 0.20 Å relative to those neighbours. Farther out, one Li at 3.48 Å moves most, by 0.88 Å.", "At a charge of 0 the defect can capture an electron from the conduction-band bottom, which frees 4.08 eV. The atoms then move, by 4.6 amu^½ Å in mass-weighted distance, and give 1.08 eV to phonons, so the emission peaks at 3.01 eV. Of that relaxation, 0.48 eV is the correction for the cell's size, mostly for the ions' polarisation beyond it. The motion and its forces are only those within the cell. By the forces that set off that motion, the phonons' mean energy is 63 meV, and so the Huang–Rhys factor is 17. That makes the band 0.61 eV wide at half its height in the cold, and 0.67 eV at 300 K. The two states' parabolas cross 2.1 eV up, which is the classical barrier to capture without light. Any error in HSE06's gap passes into these energies. Stiff modes rule the phonons' mean energy, and far softer ones the atoms' motion, so that Huang–Rhys factor can't be trusted. The electron is taken from its band's edge, though by this method it first traps itself in this crystal, by 0.37 eV, which would lower the zero-phonon line by as much. In our tests in GaN, this method's emission peaks were 0.15 to 0.9 eV too low.", "By this method a hole also traps itself in the perfect crystal, by perhaps 0.22 eV, so no more than the rest of its depth binds it to the defect.", "These numbers aren't settled, and are only for information. Counted from the valence-band top, the runs put the level (+1/0) at 0.15 eV.", "O₂ is taken as no richer than at 1000 K and 1 bar, and all else is at 0 K. With the Fermi level less than 1.56 eV below the conduction-band bottom its energy is below zero, so it would form until it had pushed the Fermi level back.", "The charge 0 is stable by only 0.14 eV, which is within this method's error, so it may not be stable at all. This Li has no valence electron left to give once the defect's charge is −1, so at +1 the further holes are on the host's atoms. Only the nearest neighbours are listed, so longer bonds may be left out. In such a compound of Nb, HSE06's gap may be too wide as well as too narrow, and the levels' depths err with it. The edges' error also passes into the formation energies of charged states, and of those with a shallow or localised carrier."]}, "run_times": {"this_property": ["Our DFT code, r²SCAN single point (10 atoms, 4×4×4 k-mesh): 4 s on 4 vCPUs (Intel Xeon 6975P-C).", "Our DFT code, HSE06 single point (10 atoms, 4×4×4 k-mesh): 8 s on 16 vCPUs (Intel Xeon).", "Our DFT code, r²SCAN single point with band energies (10 atoms, 6×6×6 k-mesh, bands at 4 k-points): 6 s on 4 vCPUs (Intel Xeon 6975P-C).", "Our DFT code, r²SCAN DFPT Γ-point phonons, permittivity and Born charges with their ground state (10 atoms, 4×4×4 k-mesh, further k-points of its own for the field's response): 24 s on 4 vCPUs (AMD EPYC).", "pydefect, finite-size charge corrections, 19 runs: 2 to 4 s each on 4 vCPUs (AMD EPYC), summing to 50 s.", "Its runs, timed or not, include those on the perfect crystal, and any on an element, but not those behind its hull of competing phases."]}}